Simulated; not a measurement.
{"formula": "Fr(NH3)2NH2", "space_group": "C222_1", "property": "relaxed structure and formation energy", "method": {"name": "r²SCAN+rVV10", "program": "dft", "known_error": "On molecular and organic crystals with hydrogen in our tests, none with a Hubbard U, it put 14 formation energies 0.1 eV per atom below their measured enthalpies, and made volumes 5% too small, on average."}, "notes": ["The values with spin–orbit coupling rest on a further run, with no atom moved. All the others leave it out.", "The hull is built from a list of measured and predicted phases of these elements, in the same method. Most of those were relaxed by a learned potential and then loosely by DFT, which in a few left the potential's cell as it was.", "The formation energy leaves out zero-point energy, which matters with so much hydrogen, and in our tests those of compounds rich in N–H bonds lay 0.06 to 0.19 eV per atom below their measured enthalpies.", "A label such as N1 counts that element's sites, in the structure's order.", "The formation energy is relative to bcc Fr (a calculated form, as the solid has never been made), N₂ molecules and H₂ molecules.", "Nearly all the compounds of Fr from which the hull is built are copies of like elements' compounds, so a missing competing phase is likelier than usual.", "Francium has no stable isotope, so this crystal is radioactive.", "The gap in r²SCAN+rVV10 is typically 20 to 30% too narrow, by our tests."], "caution": "Some of these results are doubtful; see the notes after them.", "structure": {"cell": {"a": 6.331, "b": 10.893, "c": 7.568}, "sites": [["Fr", "4b", 0, 0.0437, 0.25], ["N", "4a", 0.6035, 0, 0], ["N", "8c", 0.3175, 0.2779, 0.411], ["H", "8c", 0.0017, 0.5029, 0.8947], ["H", "8c", 0.1679, 0.3042, 0.4437], ["H", "8c", 0.322, 0.2772, 0.2766], ["H", "8c", 0.163, 0.3126, 0.9511]], "relaxed_in": "r²SCAN+rVV10", "before_relaxation": {"source": "a guess, made by putting other elements into another crystal's structure, with its cell estimated from like compounds, by learned potentials and a fit to DFT's volumes", "space_group": "C222_1", "cell": {"a": 7.448, "b": 10.422, "c": 7.215}, "sites": [["Fr", "4b", 0, 0.0457, 0.25], ["N", "4a", 0.6645, 0, 0], ["N", "8c", 0.2384, 0.3104, 0.4265], ["H", "8c", 0.0769, 0.4895, 0.8904], ["H", "8c", 0.1176, 0.3305, 0.4873], ["H", "8c", 0.2153, 0.3209, 0.2878], ["H", "8c", 0.2344, 0.2853, 0.9511]]}}, "values": {"formation_energy_eV_per_atom": -0.373, "energy_above_hull_meV_per_atom": 19, "band_gap_eV": 2.45, "gap_is_direct": true, "least_direct_gap_eV": 2.45, "density_g_per_cm3": 3.48, "volume_Å3_per_atom": 10.87, "magnetic_order": "none", "formation_energy_with_spin_orbit_eV_per_atom": -0.374, "band_gap_with_spin_orbit_eV": 2.46, "least_direct_gap_with_spin_orbit_eV": 2.46, "dimensions_of_bonding": 1, "is_polar": false, "nearest_neighbours_Å": {"N–H": 1.02, "Fr–N": 3.18}, "neighbours": {"Fr": "8 N at 3.18 to 3.47 Å", "N1": "2 H at 1.03 Å (102° apart) and 2 Fr at 3.18 Å (Fr–N–Fr 76°)", "N2": "3 H (2 at 1.02 and 1 at 1.04 Å) and 3 Fr (1 at 3.35, 1 at 3.42 and 1 at 3.47 Å)", "H1": "1 N at 1.03 Å, facing 1 N at 3.06 Å (N–H···N 153°, beyond van der Waals contact)", "H2 and H3": "1 N at 1.02 Å, facing 1 N at 2.63 to 2.69 Å (N–H···N 123 to 142°)", "H4": "1 N at 1.04 Å, facing 1 N at 2.11 Å (N–H···N 172°)"}, "shortest_distances_of_other_pairs_Å": {"Fr–Fr": 3.9}, "lowest_mixture_of_other_formulas": [{"formula": "Fr(NH3)NH2", "space_group": "Pnma", "share_of_atoms": 0.667, "formation_energy_eV_per_atom": -0.406, "structure_is_by_analogy": true}, {"formula": "NH3", "space_group": "P2_13", "share_of_atoms": 0.333, "formation_energy_eV_per_atom": -0.365, "structure_is_from": "the Materials Project"}], "energy_above_that_mixture_meV_per_atom": 19}, "notes_on_the_results": {"notes": ["DFT reaches this structure both by itself and after a learned potential has taken the relaxation's first steps. No distortion of lower symmetry was looked for, except any that an order of spins or orbitals brings, so the crystal may be unstable against one.", "The crystal's relaxation moved far from the starting structure.", "The strongest bonds, judged by their lengths, form chains, and the shortest contact between those is N–H at 2.11 Å. Between atoms other than H it is N–N at 3.14 Å.", "Another structure of this formula, one built by analogy with a form of KN₃H₈, in space group C222_1 too, lies 3 meV per atom above the crystal, which counts as a tie, and its volume is about 6% larger.", "No moments survive from a start with parallel spins.", "The band gap is direct, at Γ."]}, "run_times": {"relaxation_and_ground_state": ["The learned potential PET-MAD, first guess at the structure, which DFT may not use (24 atoms): 27 s on 4 vCPUs (AMD EPYC).", "r²SCAN+rVV10 single point, 3 runs (24 atoms, 36 k-points): from 21 s to 71 s (spin-polarised) on 4 vCPUs (Intel Xeon), summing to 2.6 min.", "r²SCAN+rVV10 single point (24 atoms, 144 k-points): 20 s on 16 vCPUs (Intel Xeon).", "r²SCAN+rVV10 relaxation, 5 runs (24 atoms): from 11 s (45 k-points, 2 steps) to 5.0 min (36 k-points, 33 steps) on 16 vCPUs, summing to 10 min.", "r²SCAN+rVV10 single point with band energies (24 atoms, 45 k-points, bands at 62 k-points): 14 s on 16 vCPUs (Intel Xeon).", "r²SCAN+rVV10 single point with band energies (24 atoms, 45 k-points, bands at 4 k-points): 23 s on 4 vCPUs (Intel Xeon).", "r²SCAN+rVV10+SOC single point with band energies (24 atoms, 36 k-points, bands at 12 k-points): 35 s on 16 vCPUs (Intel Xeon).", "Together these used 3.2 vCPU-hours."]}}